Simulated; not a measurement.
{"formula": "La3YO6", "space_group": "R-3", "property": "electric field gradients and quadrupole couplings", "method": {"name": "r²SCAN", "program": "dft", "known_error": "In our tests on 74 crystals, 83 quadrupole couplings of various elements lay typically 10% from the measured ones, and within 25% four times in five, though small ones can be far off."}, "notes": ["The gradients are for atoms at rest. Vzz is the tensor's principal value of largest size. A coupling is the size of eQVzz/h, for the isotope's tabulated quadrupole moment Q (Stone, IAEA, INDC(NDS)-0833, 2021). A site's number counts its element's sites in the structure's order.", "The remaining notes are on the crystal's structure and ground state.", "The gap in r²SCAN is typically 20 to 30% too narrow, by our tests."], "caution": "The crystal's structure or ground state is in some doubt; see the notes after the results.", "structure": {"cell": {"a": 10.145, "c": 11.786}, "sites": [["La", "18f", 0.0384, 0.2661, 0.2089], ["Y", "3a", 0, 0, 0], ["Y", "3b", 0, 0, 0.5], ["O", "18f", 0.0273, 0.1845, 0.8776], ["O", "18f", 0.0304, 0.2122, 0.4057]], "relaxed_in": "r²SCAN", "starting_structure": "a calculated one from the Alexandria database"}, "values": {"sites": {"La": {"Vzz_1e21_V_per_m2": -13.8, "asymmetry": 0.26, "Vzz_axis": "at 83° to its shortest bond (to O)", "isotope": "139La", "quadrupole_coupling_size_MHz": 68.8, "highest_NQR_line_MHz": 14.6}, "Y1": {"Vzz_1e21_V_per_m2": -7.4, "asymmetry": 0.0}, "Y2": {"Vzz_1e21_V_per_m2": 9.45, "asymmetry": 0.0}, "O1": {"Vzz_1e21_V_per_m2": -1.57, "asymmetry": 0.58, "isotope": "17O", "quadrupole_coupling_size_MHz": 0.971, "highest_NQR_line_MHz": 0.275}, "O2": {"Vzz_1e21_V_per_m2": 0.92, "asymmetry": 0.76, "isotope": "17O", "quadrupole_coupling_size_MHz": 0.571, "highest_NQR_line_MHz": 0.157}}}, "ground_state": {"method": "r²SCAN", "program": "dft", "energy_above_hull_meV_per_atom": 4, "magnetic_order": "none"}, "notes_on_the_results": {"notes": ["The remaining notes are on the crystal's structure and ground state.", "Learned potentials relaxed some other structures of this formula and put them higher, and DFT didn't calculate them, so one may still be lower."]}, "run_times": {"this_property": ["r²SCAN single point with electric field gradients (20 atoms, 112 k-points): 10 s on 16 vCPUs (Intel Xeon)."]}}